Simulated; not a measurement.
{"formula": "In7Ga2Sn2", "space_group": "C2/m", "property": "plasma frequency and Fermi velocity", "method": {"name": "r²SCAN", "program": "The DFT code and BoltzTraP2 26.3.1", "known_error": "In our tests on 28 metals, its plasma frequencies missed the measured ones by 13% in the median and were mostly too high, most of all in the magnets Fe and FeSn, at 1.7 and 2.6 times the measured."}, "notes": ["BoltzTraP2 interpolated the bands from 12321 irreducible k-points. The sums over the Fermi surface are at 300 K, without spin–orbit coupling. The plasma frequency is Drude's, unscreened. All electrons are taken to have one mean free path λ, which isn't calculated. Correlations that make electrons heavier are left out.", "The remaining notes are on the crystal's structure and ground state.", "r²SCAN puts grey tin, the reference for Sn, about 0.1 eV per atom too far below white tin, the metal (against the real difference in Mehl et al., arXiv:2010.07168). So a metal's formation energy can be about 0.1 eV too high for each Sn atom, as our fit to measured intermetallics also finds, with a wide scatter. That changes its energy above the hull only where elemental Sn is a competing phase."], "structure": {"cell": {"a": 7.037, "b": 9.039, "c": 8.983, "beta": 101.61}, "sites": [["In", "2a", 0, 0, 0], ["In", "4i", 0.2148, 0, 0.7302], ["In", "8j", 0.1016, 0.3218, 0.8553], ["Ga", "4i", 0.2128, 0, 0.3851], ["Sn", "4h", 0, 0.2619, 0.5]], "relaxed_in": "r²SCAN", "starting_structure": "a calculated one from the Alexandria database"}, "values": {"plasma_frequency_eV": 7.37, "rms_fermi_velocity_1e5_m_per_s": 11.1, "resistivity_times_mean_free_path_1e-16_ohm_m2": 10.6, "lowest_plasma_frequency_eV": 6.43, "highest_plasma_frequency_eV": 8.07, "resistivity_times_mean_free_path_along_best_axis_1e-16_ohm_m2": 9.15, "resistivity_times_mean_free_path_along_worst_axis_1e-16_ohm_m2": 13.5}, "ground_state": {"method": "r²SCAN", "program": "dft", "energy_above_hull_meV_per_atom": 92, "magnetic_order": "none"}, "notes_on_the_results": {"notes": ["The plasma frequency is 8.07 eV along b, 7.51 at 2° from [101] and 6.43 at 16° from [10−1], with a root mean square of 7.37. On their own k-mesh, these sums have 0.43 states per eV and atom at the Fermi level.", "The resistivity times λ is 9.15 × 10⁻¹⁶ Ω m² along b, 10.2 at 2° from [101] and 13.5 at 16° from [10−1], with a harmonic mean of 10.6."]}, "run_times": {"this_property": ["r²SCAN single point with band energies, 19 runs (11 atoms, 180 k-points): from 10 s (bands at 84 k-points) to 1.7 min (bands at 1,760 k-points) on 16 vCPUs (AMD EPYC), summing to 16 min.", "BoltzTraP2, band interpolation and Boltzmann transport, 4 runs (11 atoms): from 8 s (10 bands, 84 irreducible k-points) to 35 s (11 bands, 1,581 irreducible k-points) on 4 vCPUs (AMD EPYC), summing to 79 s.", "BoltzTraP2, band interpolation and Boltzmann transport, 2 runs (11 atoms, 11 bands): 87 s (4,307 irreducible k-points) and 7.6 min (12,321 irreducible k-points) on 32 vCPUs.", "Together these used 9.3 vCPU-hours."]}}